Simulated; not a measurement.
{"formula": "Mg4GaSn", "space_group": "C2/m", "property": "plasma frequency and Fermi velocity", "method": {"name": "r²SCAN", "program": "The DFT code and BoltzTraP2 26.3.1", "known_error": "In our tests on 28 metals, its plasma frequencies missed the measured ones by 13% in the median and were mostly too high, most of all in the magnets Fe and FeSn, at 1.7 and 2.6 times the measured."}, "notes": ["BoltzTraP2 interpolated the bands from 3634 irreducible k-points. The sums over the Fermi surface are at 300 K, without spin–orbit coupling. The plasma frequency is Drude's, unscreened. All electrons are taken to have one mean free path λ, which isn't calculated. Correlations that make electrons heavier are left out."], "values": {"plasma_frequency_eV": 7.35, "rms_fermi_velocity_1e5_m_per_s": 10.6, "resistivity_times_mean_free_path_1e-16_ohm_m2": 10.4, "lowest_plasma_frequency_eV": 7.07, "highest_plasma_frequency_eV": 7.67, "resistivity_times_mean_free_path_along_best_axis_1e-16_ohm_m2": 9.72, "resistivity_times_mean_free_path_along_worst_axis_1e-16_ohm_m2": 11.2}, "structure": {"cell": {"a": 9.871, "b": 4.299, "c": 6.428, "beta": 109.62}, "sites": [["Mg", "4i", 0.3349, 0, 0.1627], ["Mg", "4i", 0.3399, 0, 0.6793], ["Ga", "2a", 0, 0, 0], ["Sn", "2c", 0, 0, 0.5]], "relaxed_in": "r²SCAN", "starting_structure": "a calculated one from the Alexandria database"}, "ground_state": {"method": "r²SCAN", "program": "dft", "energy_above_hull_meV_per_atom": 129, "magnetic_order": "none"}, "notes_on_the_results": {"notes": ["The plasma frequency is 7.67 eV at 13° from a, 7.31 at 13° from the normal to the ab plane and 7.07 along b, with a root mean square of 7.35. On their own k-mesh, these sums have 0.39 states per eV and atom at the Fermi level.", "The resistivity times λ is 9.72 × 10⁻¹⁶ Ω m² at 5° from [10−1], 10.3 at 22° from the normal to the ab plane and 11.2 along b, with a harmonic mean of 10.4."]}, "run_times": {"this_property": ["r²SCAN single point with band energies, 8 runs (6 atoms, 400 k-points): from 4 s (bands at 320 k-points) to 25 s (bands at 1,817 k-points) on 16 vCPUs, summing to 90 s.", "BoltzTraP2, band interpolation and Boltzmann transport, 3 runs (6 atoms): from 7 s (5 bands, 429 irreducible k-points) to 10 s (5 bands, 1,171 irreducible k-points) on 4 vCPUs (AMD EPYC), summing to 25 s.", "BoltzTraP2, band interpolation and Boltzmann transport (6 atoms, 6 bands, 3,634 irreducible k-points): 30 s on 32 vCPUs (AMD EPYC).", "Together these used 42 vCPU-minutes."]}}